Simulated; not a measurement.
{"formula": "PtGe2Te2S2", "space_group": "C2/m", "property": "relaxed structure and formation energy", "method": {"name": "r²SCAN+rVV10", "program": "dft", "known_error": "On layered crystals in our tests, it missed measured formation enthalpies by 0.08 eV per atom and volumes by 1.9% on average. Its competing phases and elements may have used any of our builds. Put on one zero, their energies agreed within 0.13 meV per atom in nine of ten, but about one magnetic run in fifty ended in another state."}, "notes": ["A learned potential took the relaxation's first steps, and DFT finished it. No distortion of lower symmetry was looked for, except any that an order of spins or orbitals brings, so the crystal may be unstable against one.", "The values with spin–orbit coupling rest on a further run, with no atom moved. All the others leave it out.", "The hull is built from a list of measured and predicted phases of these elements, in the same method. Most of those were relaxed by a learned potential and then loosely by DFT, which in a few left the potential's cell as it was.", "In our tests the cohesive energies of 22 transition metals missed by 0.4 eV per atom on average, and a compound carries its elements' errors in proportion.", "The formation energy is relative to fcc Pt, diamond Ge, trigonal Te and orthorhombic S₈.", "Our list of phases has no other structure of this formula, so none was compared.", "Without spin–orbit coupling, a narrow gap in r²SCAN+rVV10 of a compound of Sb, Te, Hg or Tl can be too wide as well as too narrow."], "caution": "Some of these results are doubtful; see the notes after them.", "structure": {"cell": {"a": 11.45, "b": 3.726, "c": 8.765, "beta": 117.66}, "sites": [["Pt", "2a", 0, 0, 0], ["Ge", "4i", 0.2424, 0, 0.1969], ["Te", "4i", 0.4772, 0, 0.1997], ["S", "4i", 0.1907, 0, 0.6221]], "relaxed_in": "r²SCAN+rVV10", "before_relaxation": {"source": "a calculated one from the Alexandria database", "space_group": "C2/m", "cell": {"a": 11.544, "b": 3.755, "c": 9.377, "beta": 116.05}, "sites": [["Pt", "2a", 0, 0, 0], ["Ge", "4i", 0.2386, 0, 0.1845], ["Te", "4i", 0.4745, 0, 0.1872], ["S", "4i", 0.1983, 0, 0.6459]]}}, "values": {"formation_energy_eV_per_atom": -0.294, "energy_above_hull_meV_per_atom": 98, "cohesive_energy_eV_per_atom": 3.92, "band_gap_eV": 0.27, "gap_is_direct": false, "least_direct_gap_eV": 0.5, "density_g_per_cm3": 6.61, "volume_Å3_per_atom": 23.66, "magnetic_order": "none", "formation_energy_with_spin_orbit_eV_per_atom": -0.284, "band_gap_with_spin_orbit_eV": 0.22, "least_direct_gap_with_spin_orbit_eV": 0.47, "dimensions_of_bonding": 2, "is_polar": false, "nearest_neighbours_Å": {"Ge–S": 2.33, "Pt–Ge": 2.5, "Pt–Te": 2.65}, "neighbours": {"Pt": "2 Ge at 2.50 Å and 4 Te at 2.65 Å", "Ge": "2 S at 2.33 Å, 1 Pt at 2.50 Å and 1 Te at 2.68 Å [GeS₂Te, with angles of 89 and 106°]", "Te": "2 Pt at 2.65 Å and 1 Ge at 2.68 Å", "S": "2 Ge at 2.33 Å (106° apart)"}, "shortest_distances_of_other_pairs_Å": {"Pt–Pt": 3.73, "Ge–Ge": 3.73}, "lowest_mixture_of_other_formulas": [{"formula": "PtGeS", "space_group": "Pca2_1", "share_of_atoms": 0.429, "formation_energy_eV_per_atom": -0.69, "structure_is_from": "the Materials Project"}, {"formula": "GeS2", "space_group": "I-42d", "share_of_atoms": 0.214, "formation_energy_eV_per_atom": -0.399, "structure_is_from": "the Materials Project"}, {"formula": "Te", "share_of_atoms": 0.214}, {"formula": "GeTe", "space_group": "R-3m", "share_of_atoms": 0.143, "formation_energy_eV_per_atom": -0.069, "structure_is_from": "Alexandria"}], "energy_above_that_mixture_meV_per_atom": 98}, "notes_on_the_results": {"notes": ["With a gap as narrow as this crystal's, r²SCAN+rVV10 can put the wrong valley lowest, as it does in Ge.", "Through its 4 Te, Pt shares edges with 2 Pt, and corners with 4 Ge. Through its 1 Te and 2 S, Ge shares corners with 2 Pt and 2 Ge (Ge–S–Ge 106°).", "The strongest bonds, judged by their lengths, form layers, and the shortest contact between those is S–S at 3.55 Å.", "No moments survive from a start with parallel spins.", "The band gap is indirect, from a point near k = (0.95, 0.06, 0.05) to Γ. The least direct gap lies at Γ. Here k is in the reciprocal axes of the conventional cell.", "Spin–orbit coupling changes the gap by at most a third, and on average narrows the direct gaps by under a third of the least one, so the bands are taken not to be inverted by it."]}, "run_times": {"relaxation_and_ground_state": ["The learned potential PET-MAD, first guess at the structure, which DFT may not use (7 atoms): 15 s on 4 vCPUs (AMD EPYC).", "r²SCAN+rVV10 single point, 5 runs (7 atoms): from 7 s (80 k-points, light settings) to 16 s (81 k-points, spin-polarised) on 4 vCPUs (AMD EPYC), summing to 56 s.", "r²SCAN+rVV10 relaxation, 3 runs (7 atoms): from 5 s (108 k-points, 2 steps) to 18 s (240 k-points, 6 steps) on 16 vCPUs (AMD EPYC), summing to 35 s.", "r²SCAN+rVV10 single point with band energies (7 atoms, 144 k-points, bands at 232 k-points): 10 s on 16 vCPUs (AMD EPYC).", "r²SCAN+rVV10 single point with band energies (7 atoms, 144 k-points, bands at 30 k-points): 13 s on 4 vCPUs (AMD EPYC).", "r²SCAN+rVV10+SOC single point with band energies, 2 runs (7 atoms, 81 k-points): 8 s (bands at 12 k-points) and 11 s (with a search for the band edges over many further k-points) on 16 vCPUs (AMD EPYC).", "Together these used 23 vCPU-minutes."]}}